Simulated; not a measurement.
{"formula": "CaYMgAl", "space_group": "F-43m", "property": "optical response and colour of a metal", "method": {"name": "r²SCAN", "program": "dft", "known_error": "In our tests on 21 metals, its reflectance near 633 nm missed the measured one by 4 percentage points in the median, but by 19 to 28 in copper, TiN and AuAl₂, and in an earlier test by 38 in VN."}, "notes": ["The spectrum is that of independent particles, without local fields or spin–orbit coupling. The free electrons' damping isn't calculated, but taken as 0.1 eV. The transitions between bands are smeared by 0.1 eV, and their lifetimes, which would smooth peaks and dips, are left out.", "A reflectance is a flat surface's at normal incidence, and the colour is that of its mirror reflection in daylight. They and ε are means over polarisations. The film is free-standing and has that mean ε, and the sunlight is AM1.5G. The sphere is far smaller than the wavelength, and a value for a range is a mean over photon energy. The dip is the lowest clear local minimum from 390 to 750 nm, and its place is only rough.", "The lowest plasmon is taken as the first energy at which ε₁ rises through zero with an ε₂ under 2, or under 5 if that zero is sharp. The strongest peak of energy loss can lie far higher. Over 8 eV ε₁ often grazes zero, so the plasmon can be many eV wide, and another zero could have counted. Its energy hasn't been tested against measurement."], "structure": {"cell": {"a": 7.482}, "sites": [["Ca", "4a", 0, 0, 0], ["Y", "4b", 0.5, 0.5, 0.5], ["Mg", "4c", 0.25, 0.25, 0.25], ["Al", "4d", 0.75, 0.75, 0.75]], "relaxed_in": "r²SCAN", "starting_structure": "a calculated one from the Alexandria database"}, "values": {"unscreened_plasma_energy_of_free_electrons_eV": 2.78, "lowest_plasmon_eV": 11.69, "interband_onset_eV": null, "reflectance_percent": {"450 nm": 53, "550 nm": 53, "633 nm": 57, "650 nm": 56}, "permittivity_at_633_nm": {"ε1": -3.1, "ε2": 21}, "dip_in_reflectance": {"wavelength_nm": 740, "reflectance_percent": 51}, "interband_ε2": {"0.5 eV": 34, "0.75 eV": 75, "1 eV": 24, "1.25 eV": 20, "1.5 eV": 19, "2 eV": 19, "3 eV": 13, "5 eV": 3.4}, "plasmonic_quality_−ε1/ε2_at_633_nm": 0.15, "colour_CIELAB": {"L*": 78, "a*": 3, "b*": 0, "C*": 3}, "sunlight_absorbed_by_an_opaque_piece_percent": 43, "daylight_through_a_10_nm_film_percent": 27, "absorption_of_a_small_sphere_in_water_um2_per_um3": {"400 to 700 nm": 17, "700 to 1350 nm": 6.8}, "mean_interband_ε2_from_800_to_2500_nm": 36}, "ground_state": {"method": "r²SCAN", "program": "dft", "energy_above_hull_meV_per_atom": 64, "magnetic_order": "none"}, "notes_on_the_results": {"notes": ["The mean ε₁ first rises through zero at 0.44 eV, but with an ε₂ of 39 that is too damped to count as a plasmon. The lowest zero that is sharp, or has little loss, is the plasmon at 11.69 eV.", "Up to 8 eV, the mean ε₂ of the transitions between bands has a local peak of 81 at 0.7 eV. It is already over 1 at 0.3 eV, the lowest energy that is looked at, so no onset is given. A clear window, in which it stays under 1 just above the plasmon, is looked for only where the plasmon lies under 5 eV.", "The absorption of a small sphere of it in water has no strong, clear peak between 0.5 and 5 eV, but rises to 155 μm² per μm³ by 5 eV. The sphere's plasmon needs ε₁ near −3.5 and a small ε₂."]}, "run_times": {"this_property": ["r²SCAN single point with independent-particle optics (4 atoms, 8×8×8 k-mesh, 58 bands, k·p interpolation between the k-points): 23 s on 4 vCPUs (AMD EPYC)."]}}